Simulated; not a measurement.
{"formula": "C8H16Cl2CuHg2N8", "space_group": "P-1", "property": "orbital make-up of the electronic states", "method": {"name": "r²SCAN+rVV10, with Löwdin's projections of the states", "program": "our DFT code", "known_error": "In our tests on 61 crystals, our DFT code and VASP agreed within 0.05 eV on a centre and 1 point on a share nine times in ten, but another choice of orbitals often changes a share by 10 to 60% of itself, and typically moves a centre by 0.1 eV, or by 0.3 for an early metal's d and 0.7 for a metal's p."}, "notes": ["Our DFT code projects the states on free atoms' orbitals, made orthogonal by Löwdin's method, and our own script averages over energy, so counts and shares are approximate.", "A shell's centre is the mean energy of the middle 80% of its filled states, over all its element's atoms, and its marks are the means around their 10% and 90% points. Its count includes its share of the bonds, so a formally empty shell has one too.", "Energies are from the valence-band top, and states are counted down to −12 eV, or −17 for Hg 5d. A shell may have gaps between its marks, so its centre is a mean and needn't be a level. Weight in a distant band can pull a mark far out, and the centre too.", "The shares of the highest filled and the lowest empty state are means over any states that are degenerate with them. Those within 0.3 eV can differ, since a flatter band nearby can outweigh that state.", "The rest of the states lies in shells that aren't named, such as most elements' outer s, or in no orbital, as between the atoms. Most metals' empty p shells aren't projected on, so their neighbours' counts and shares take in part of that weight.", "These states are calculated without spin–orbit coupling, which would split Hg 5d.", "The remaining notes are on the crystal's structure and ground state.", "Without a U, the gap in r²SCAN+rVV10 of a compound with moments on an open d shell can be several times too narrow.", "r²SCAN+rVV10 can choose the wrong magnetic order, or give one to a crystal that really has none."], "caution": "Some of these results are doubtful; see the notes after them.", "values": {"filled_shells": {"Cu 3d": {"electrons_per_atom": 9.3, "centre_eV": -2.4, "lower_mark_eV": -4.7, "upper_mark_eV": -1.2}, "Hg 5d": {"electrons_per_atom": 9.8, "centre_eV": -7.08, "lower_mark_eV": -9.1, "upper_mark_eV": -5.5}, "C 2p": {"electrons_per_atom": 2.8, "centre_eV": -5.27, "lower_mark_eV": -9.1, "upper_mark_eV": -3.4}, "N 2p": {"electrons_per_atom": 3.8, "centre_eV": -5.14, "lower_mark_eV": -8.6, "upper_mark_eV": -2.9}, "H 1s": {"electrons_per_atom": 0.6, "centre_eV": -6.47, "lower_mark_eV": -10.2, "upper_mark_eV": -3.3}, "Cl 3p": {"electrons_per_atom": 5.7, "centre_eV": -2.15, "lower_mark_eV": -4.2, "upper_mark_eV": -1.6}}, "shares_within_0.3_eV_of_the_valence_band_top_percent": {"N 2p": 52, "Cu 3d": 33, "H 1s": 3, "C 2p": 2, "Cl 3p": 1, "the rest": 9}, "shares_within_0.3_eV_of_the_conduction_band_bottom_percent": {"Cu 3d": 54, "N 2p": 34, "H 1s": 2, "C 2p": 2, "the rest": 9}, "shares_of_the_highest_filled_state_percent": {"N 2p": 53, "Cu 3d": 32, "H 1s": 3, "C 2p": 3, "Cl 3p": 1, "the rest": 8}, "shares_of_the_lowest_empty_state_percent": {"Cu 3d": 55, "N 2p": 33, "H 1s": 2, "C 2p": 1, "the rest": 9}, "other_spins_edge_below_the_valence_band_top_eV": 1.05, "other_spins_edge_above_the_conduction_band_bottom_eV": 1.11, "top_and_bottom_have_opposite_spins": true}, "structure": {"cell": {"a": 6.135, "b": 7.853, "c": 9.955, "alpha": 71.36, "beta": 86.17, "gamma": 71.36}, "sites": [["Cu", "1a", 0, 0, 0], ["Hg", "2i", 0.3252, 0.2868, 0.5362], ["C", "2i", 0.0828, 0.8414, 0.7781], ["C", "2i", 0.1764, 0.6754, 0.9097], ["C", "2i", 0.3136, 0.2213, 0.7519], ["C", "2i", 0.3451, 0.2918, 0.3294], ["N", "2i", 0.1067, 0.0192, 0.1773], ["N", "2i", 0.2445, 0.749, 0.0142], ["N", "2i", 0.2963, 0.1852, 0.8737], ["N", "2i", 0.3505, 0.3023, 0.2105], ["H", "2i", 0.0274, 0.7977, 0.6963], ["H", "2i", 0.0394, 0.6166, 0.9549], ["H", "2i", 0.1578, 0.8945, 0.2589], ["H", "2i", 0.2144, 0.9077, 0.7343], ["H", "2i", 0.2439, 0.0687, 0.153], ["H", "2i", 0.2645, 0.6523, 0.1128], ["H", "2i", 0.3188, 0.5645, 0.8869], ["H", "2i", 0.3995, 0.7712, -0.0101], ["Cl", "2i", 0.191, 0.6756, 0.4713]], "relaxed_in": "r²SCAN+rVV10", "starting_structure": "a measured one from the Crystallography Open Database"}, "ground_state": {"method": "r²SCAN+rVV10", "program": "our DFT code", "energy_above_hull_meV_per_atom": 236, "magnetic_order": "ferromagnetic", "kind_of_order_is_decided_in_this_method": false}, "notes_on_the_results": {"notes": ["What a shell has below the lowest energy that is counted, as in the 2s bands of N, O and F, is left out, so its count can be short. That limit may run through a band here, so the marks and centres of H 1s may depend on it.", "The remaining notes are on the crystal's structure and ground state.", "Its volume ends 6% smaller than in the measured structure from which it began. The calculation leaves out thermal and zero-point expansion.", "The magnetic order is undecided, since the lowest states are too close to rank with confidence.", "The gap depends on the order: in r²SCAN+rVV10 and on the same k-points, another state, with opposed spins and no net moment, has a gap that is 0.06 eV wider."]}, "run_times": {"this_property": ["Our DFT code, r²SCAN+rVV10 single point with density of states (37 atoms, 60 k-points, 480-point k-mesh for the density of states, spin-polarised): 2.7 min on 16 vCPUs (AMD EPYC)."]}}